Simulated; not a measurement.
{"formula": "CsVMo2O8", "space_group": "P-3m1", "property": "dielectric response", "method": {"name": "r²SCAN+U (U = 1 eV on V and 2.7 eV on Mo) finite displacements for the vibrations and the Born charges, by forces and Berry phases, and HSE06 perturbation theory for the electronic permittivity, at 0 K, in its magnetic order and averaged over that order's domains", "program": "dft", "known_error": "In our tests of this method on magnetic insulators in which HSE06 gave a value, most of them with a U, the electronic permittivity was typically 5% from the measured one (12 crystals, whose mean errors reached 10%), and the static one typically 7% (15, many measured at room temperature, whose mean errors reached 21%)."}, "notes": ["Perturbation theory here doesn't take r²SCAN with spin, so the electronic permittivity is HSE06's, on the same structure.", "The indices and the reflectance, at normal incidence, hold well below the gap and above the vibrations, and the polarisability is by Clausius and Mossotti's relation. A single permittivity is a mean over directions, and the single index and the reflectance follow from the mean electronic permittivity. The principal indices are listed lowest first, and the birefringence is their spread.", "Tensors have x along a and y in the plane of a and b, and a Born tensor is that of the atom at its site's listed position, with a row for each direction of the field. An element's sites are numbered in the structure's order.", "The listed frequencies are harmonic, at Γ and transverse, with each degenerate set given once, and a negative one is imaginary. Stability away from Γ wasn't calculated.", "The remaining notes are on the crystal's structure and ground state.", "In our tests on oxides, the gap in r²SCAN with a U missed measured ones by 0.5 eV on average, and was about as often too wide as too narrow.", "r²SCAN+U can choose the wrong magnetic order, or give one to a crystal that really has none."], "caution": "Some of these results are doubtful; see the notes after them.", "structure": {"cell": {"a": 5.716, "c": 8.041}, "sites": [["Cs", "1a", 0, 0, 0], ["V", "1b", 0, 0, 0.5], ["Mo", "2d", "1/3", "2/3", 0.2863], ["O", "2d", "1/3", "2/3", 0.072], ["O", "6i", 0.1625, 0.8375, 0.3554]], "relaxed_in": "r²SCAN+U (U = 1 eV on V and 2.7 eV on Mo)", "starting_structure": "a measured one from the Crystallography Open Database"}, "values": {"static_permittivity": 6.8, "electronic_permittivity": 3.2, "ionic_permittivity": 3.6, "refractive_index": 1.79, "principal_refractive_indices": [1.706, 1.827, 1.827], "birefringence": 0.121, "reflectance_below_the_gap": 0.08, "electronic_polarisability_Å3_per_formula_unit": 23.0, "static_permittivity_tensor": [[7.52, 0, 0], [0, 7.52, 0], [0, 0, 5.34]], "electronic_permittivity_tensor": [[3.34, 0, 0], [0, 3.34, 0], [0, 0, 2.91]], "born_charges_e": [{"site": "Cs", "mean": 1.37, "tensor": [[1.28, 0, 0], [0, 1.28, 0], [0, 0, 1.54]]}, {"site": "V", "mean": 4.66, "tensor": [[5.22, 0, 0], [0, 5.22, 0], [0, 0, 3.55]]}, {"site": "Mo", "mean": 4.28, "tensor": [[4.64, 0, 0], [0, 4.64, 0], [0, 0, 3.57]]}, {"site": "O1", "mean": -1.35, "tensor": [[-0.66, 0, 0], [0, -0.66, 0], [0, 0, -2.74]]}, {"site": "O2", "mean": -1.98, "tensor": [[-3.25, 1.46, 1.14], [1.46, -1.56, -0.66], [0.78, -0.45, -1.13]]}], "infrared_active_frequencies_cm-1": [59, 81, 150, 270, 273, 328, 374, 375, 802, 877, 957], "permittivity_that_each_adds": [0.59, 0.42, 0.04, 0.61, 0.02, 0.6, 0.11, 0.2, 0.84, 0.17, 0.0], "other_optical_frequencies_cm-1": [-14, 44, 149, 157, 178, 326, 339, 359, 704, 950, 962], "highest_polar_longitudinal_frequency_cm-1": 966}, "ground_state": {"method": "r²SCAN+U", "program": "dft", "energy_above_hull_meV_per_atom": 5, "magnetic_order": "antiferromagnetic"}, "notes_on_the_results": {"notes": ["Of the 3.60 that the ions add to the mean permittivity, 0.84 comes from the vibration at 802 cm⁻¹ (kinetic energy 81% O and 19% Mo), 0.61 from that at 270 cm⁻¹ (58% O and 39% V) and 0.60 from that at 328 cm⁻¹ (73% O and 23% V).", "The lowest optical vibration's kinetic energy is 100% O, and the highest one's 96% O.", "The lowest frequency is too near zero to tell whether the crystal would distort, since for such a vibration a real one under 32 cm⁻¹ can't be told from an imaginary one.", "By site, the lowest vibration's kinetic energy is 100% O2.", "Where the gap without exact exchange is narrow or closed, as it is here, HSE06's electronic permittivity can be far off.", "The structure's symmetry forbids piezoelectricity.", "For comparison, the crystal was relaxed again and calculated wholly in PBEsol, with a U of 4.38 eV on Mo and 2.4 eV on V. Its volume there is 1.2% smaller. Its gap on the k-mesh is then 1.31 eV. That gives a mean electronic permittivity of 3.80 and a static one of 7.70, with the lowest vibration at 40 cm⁻¹. That relaxation, and any run in PBEsol with phonons or Berry phases, count in this record's times, but not in its values."]}, "run_times": {"this_property": ["r²SCAN+U finite-difference Γ-point phonons with their ground state (24 atoms, 48 k-points, spin-polarised): 63 min on 16 vCPUs (AMD EPYC).", "r²SCAN+U single point with Berry-phase polarisation, 23 runs (24 atoms, 7×7×7 k-mesh, spin-polarised): 55 s to 7.2 min each on 16 vCPUs, summing to 1.7 h.", "HSE06 single point (24 atoms, 24 k-points, spin-polarised): 17 min on 16 vCPUs (AMD EPYC).", "HSE06 DFPT permittivity and Born charges with their ground state (24 atoms, 24 k-points, further k-points of its own for the field's response, spin-polarised): 14 min on 32 vCPUs (AMD EPYC).", "PBEsol+U single point, 4 runs (24 atoms, spin-polarised): from 12 s (16 k-points, light settings) to 25 s (24 k-points) on 4 vCPUs (AMD EPYC), summing to 73 s.", "PBEsol+U single point (24 atoms, 96 k-points, spin-polarised): 17 s on 16 vCPUs (AMD EPYC).", "PBEsol+U search for the lowest filling of the orbitals, 2 runs (24 atoms, 9 k-points, spin-polarised, light settings): 12 s to 4.5 min each on 4 vCPUs (AMD EPYC).", "PBEsol+U relaxation (24 atoms, 24 k-points, spin-polarised, 6 steps): 15 s on 16 vCPUs (AMD EPYC).", "PBEsol+U single point with band energies, 3 runs (24 atoms, 96 k-points, spin-polarised): from 17 s (bands at 15 k-points) to 42 s (bands at 75 k-points) on 16 vCPUs (AMD EPYC), summing to 86 s.", "PBEsol+U DFPT Γ-point phonons, permittivity and Born charges with their ground state (24 atoms, 48 k-points, further k-points of its own for the field's response, spin-polarised): 5.9 min on 16 vCPUs (AMD EPYC).", "Together these used 59 vCPU-hours."]}}